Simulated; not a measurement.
{"material": "amorphous Nb₀.₈Ge₀.₂O₂.₄ on 4H-SiC", "family": "amorphous insulators on GaN and silicon carbide", "design": {"channel": "4H-SiC", "host": "Nb", "guest": "Ge", "share": 0.2, "nitrogen": 0}, "what": "one cell of amorphous Nb₀.₈Ge₀.₂O₂.₄", "formula": "Nb24Ge6O72", "method": "Quenched from the melt with the learned potential PET-MAD, which also gave the vibrations, and relaxed with its cell in r²SCAN (our DFT code). The gap with vibrations is from one snapshot, so its difference from the gap at rest is noisy. A gap is at Γ. It passes over one filled level for every 20 anions, and up to as many empty ones that are spread over fewer than ten atoms. Our DFT code is version 0.2.0, and VASP is version 6.6.1, in our patched build r10. PET-MAD gives forces in two ways, as the gradient of its energy and by a quicker direct prediction, which needn't agree with it. This cell was quenched with the gradient, and the glasses in the method's own check against measurements with the direct forces. The optical permittivity is from r²SCAN in VASP.", "check_against_measurements": {"summary": "Barriers for holes were compared with 18 photoemission values from three groups, mostly of simple oxides on GaN. A change of insulator within one group's values was 0.63 eV off, against 1.03 eV for predicting no change, but among the metal oxides alone it was hardly better than predicting no change. Barriers for electrons failed the same check (1.6 eV off, no better than no change), and oxynitrides, the interface's own dipole and the other properties are unchecked.", "properties": {"barrier for holes": {"bar": "missed, with an error in a change of 0.63 eV, where 0.5 was allowed and predicting no change gives 1.03", "least_change_taken_as_resolved": "0.65 eV"}}, "failed": {"barrier for electrons": "an error in a change of 1.63 eV, against a bar of 0.50 and 1.60 for predicting no change"}}, "known_limit": "Against 12 measured cases on GaN and SiC, ten of this method's conduction edges were within about 0.8 eV, as often high as low. MgO's was about 3 eV too low, and that of an oxide of Al and Ti 1.5 eV too high. So a change in the barrier for electrons between insulators was no better than predicting none.", "caveats": ["By our own rule, a cell is partly crystallised if its cations' strongest Bragg peak is over half a perfect crystal's. Glassy ones have 0.15 to 0.4 of it, and some lie between.", "The hybrid's gaps of these glasses can miss those of real films by about 2 eV either way. Silica's is 9.9 eV against a measured 8.9 (Afanas'ev and Stesmans, 2000), and MgO's barriers on GaN are 2.3 eV for holes and 0.1 for electrons, against a measured 1.2 and 2.8 (Supardan and colleagues, 2019)."], "quench_ps": 14.4, "partly_crystallised": false, "density_g_cm3": 3.649, "optical_permittivity_zz": 3.524, "gap_ev": {"r2scan": 3.657, "hse06": 4.691, "dielectric_dependent_pbe0": 5.766, "dielectric_dependent_pbe0_with_vibrations": 5.531}, "cations": {"Ge": {"anions_around": 4.0, "median_bond_angstrom": 1.747}, "Nb": {"anions_around": 5.083, "median_bond_angstrom": 1.927}}, "largest_force_left_ev_angstrom": 0.044, "structure_from_learned_potential": {"lattice_angstrom": [[12.056, 0.0, 0.0], [0.0, 12.056, 0.0], [0.0, 0.0, 12.056]], "sites_fractional": [["O", 0.0663, 0.1577, 0.2425], ["Nb", 0.1441, 0.9917, 0.9988], ["Nb", 0.3747, 0.0782, 0.8331], ["O", 0.6712, 0.396, 0.4484], ["Nb", 0.5321, 0.3219, 0.7445], ["O", 0.2858, 0.2344, 0.2608], ["O", 0.9032, 0.5886, 0.7445], ["Ge", 0.1786, 0.5795, 0.8305], ["O", 0.854, 0.4318, 0.6266], ["O", 0.5485, 0.1756, 0.4006], ["Nb", 0.0333, 0.3688, 0.9842], ["O", 0.6127, 0.9467, 0.5829], ["O", 0.3906, 0.3378, 0.438], ["O", 0.4748, 0.0669, 0.9496], ["O", 0.7226, 0.8181, 0.1818], ["Nb", 0.7807, 0.7149, 0.2567], ["O", 0.1182, 0.4543, 0.8699], ["O", 0.6, 0.845, 0.7774], ["Nb", 0.1004, 0.8105, 0.2476], ["O", 0.6427, 0.6361, 0.3246], ["O", 0.7871, 0.2173, 0.364], ["Nb", 0.9297, 0.1548, 0.3257], ["O", 0.5597, 0.6689, 0.1073], ["O", 0.881, 0.8117, 0.8189], ["O", 0.2475, 0.8359, 0.3119], ["O", 0.0832, 0.9213, 0.1531], ["O", 0.4847, 0.3255, 0.9036], ["O", 0.094, 0.6908, 0.7925], ["O", 0.8143, 0.6036, 0.145], ["O", 0.9911, 0.5074, 0.2678], ["Nb", 0.7453, 0.8729, 0.8709], ["O", 0.8565, 0.9421, 0.5996], ["Nb", 0.5748, 0.1357, 0.0609], ["O", 0.7346, 0.0109, 0.7773], ["O", 0.2288, 0.0808, 0.8777], ["O", 0.9484, 0.7321, 0.2313], ["O", 0.4846, 0.7982, 0.3062], ["Nb", 0.6636, 0.5491, 0.4634], ["O", 0.8659, 0.0954, 0.186], ["Nb", 0.6669, 0.2359, 0.47], ["O", 0.9441, 0.2294, 0.0063], ["O", 0.5984, 0.4648, 0.0564], ["O", 0.7446, 0.1391, 0.5678], ["O", 0.7596, 0.5342, 0.8922], ["O", 0.4217, 0.1948, 0.7483], ["Nb", 0.8642, 0.102, 0.0342], ["Ge", 0.7346, 0.0122, 0.6344], ["O", 0.3101, 0.5531, 0.4996], ["O", 0.7262, 0.6039, 0.5942], ["Nb", 0.9157, 0.8643, 0.4776], ["Nb", 0.3971, 0.5755, 0.6278], ["O", 0.9665, 0.659, 0.9791], ["Nb", 0.9728, 0.597, 0.1241], ["O", 0.682, 0.3523, 0.7812], ["O", 0.4013, 0.0332, 0.3089], ["Nb", 0.3805, 0.8961, 0.3674], ["O", 0.2362, 0.0724, 0.103], ["O", 0.4067, 0.8873, 0.5162], ["Nb", 0.8906, 0.5796, 0.5642], ["O", 0.3589, 0.4523, 0.0718], ["O", 0.3968, 0.9541, 0.7418], ["O", 0.4453, 0.7195, 0.6581], ["O", 0.3036, 0.1283, 0.4875], ["O", 0.5294, 0.5945, 0.8711], ["Nb", 0.379, 0.185, 0.3813], ["Nb", 0.8181, 0.4383, 0.7811], ["O", 0.5761, 0.2683, 0.6076], ["O", 0.1475, 0.2837, 0.0599], ["Ge", 0.185, 0.1915, 0.1672], ["O", 0.2108, 0.4495, 0.3293], ["Nb", 0.2558, 0.5702, 0.0857], ["Ge", 0.4842, 0.3815, 0.037], ["O", 0.1936, 0.8642, 0.9596], ["Ge", 0.3445, 0.4626, 0.3888], ["Nb", 0.0596, 0.4361, 0.3782], ["Nb", 0.6341, 0.5979, 0.9676], ["O", 0.9297, 0.4448, 0.0622], ["O", 0.343, 0.6626, 0.1792], ["O", 0.6956, 0.7504, 0.9491], ["O", 0.5217, 0.5685, 0.5175], ["Nb", 0.5014, 0.8672, 0.6642], ["O", 0.8037, 0.8159, 0.3936], ["O", 0.5913, 0.0446, 0.1668], ["Nb", 0.491, 0.6571, 0.237], ["O", 0.4472, 0.5157, 0.3014], ["O", 0.9395, 0.7315, 0.5636], ["O", 0.1297, 0.6774, 0.1607], ["O", 0.0481, 0.8471, 0.394], ["Ge", 0.9559, 0.6891, 0.8367], ["O", 0.0318, 0.5148, 0.5078], ["O", 0.8298, 0.5767, 0.4198], ["O", 0.2727, 0.5692, 0.7228], ["O", 0.2596, 0.6267, 0.9452], ["O", 0.9981, 0.2961, 0.3918], ["O", 0.4997, 0.2626, 0.1211], ["O", 0.9277, 0.3627, 0.8477], ["O", 0.7183, 0.1712, 0.0073], ["O", 0.7768, 0.9638, 0.987], ["O", 0.1178, 0.4962, 0.083], ["O", 0.935, 0.0343, 0.4116], ["O", 0.4613, 0.4483, 0.6955], ["O", 0.9906, 0.0187, 0.972]]}, "structure_after_r2scan": {"lattice_angstrom": [[11.849, -0.149, 0.008], [-0.149, 12.14, 0.247], [0.008, 0.247, 12.084]], "sites_fractional": [["O", 0.0609, 0.1485, 0.2373], ["Nb", 0.142, 1.0, 0.9987], ["Nb", 0.3642, 0.0771, 0.8287], ["O", 0.6658, 0.4008, 0.4453], ["Nb", 0.5346, 0.322, 0.7452], ["O", 0.2781, 0.2339, 0.2675], ["O", 0.9098, 0.5891, 0.7435], ["Ge", 0.1829, 0.5843, 0.8309], ["O", 0.8664, 0.4287, 0.6325], ["O", 0.545, 0.1768, 0.4068], ["Nb", 0.0307, 0.3714, 0.9893], ["O", 0.603, 0.9567, 0.5878], ["O", 0.3862, 0.3377, 0.439], ["O", 0.4619, 0.0626, 0.9474], ["O", 0.7314, 0.8254, 0.1741], ["Nb", 0.7841, 0.7175, 0.2481], ["O", 0.1159, 0.4609, 0.8737], ["O", 0.5951, 0.8551, 0.7867], ["Nb", 0.1057, 0.8037, 0.2447], ["O", 0.647, 0.6409, 0.3212], ["O", 0.7861, 0.2226, 0.3626], ["Nb", 0.9254, 0.1518, 0.3241], ["O", 0.5682, 0.6687, 0.1064], ["O", 0.8881, 0.8162, 0.8156], ["O", 0.2523, 0.821, 0.3151], ["O", 0.0926, 0.9163, 0.1486], ["O", 0.4827, 0.3313, 0.9024], ["O", 0.1019, 0.6965, 0.7877], ["O", 0.8106, 0.6083, 0.137], ["O", 0.9819, 0.501, 0.2657], ["Nb", 0.7492, 0.8745, 0.871], ["O", 0.84, 0.9289, 0.5898], ["Nb", 0.56, 0.1292, 0.0605], ["O", 0.7467, 0.0124, 0.7734], ["O", 0.2192, 0.0964, 0.8737], ["O", 0.9531, 0.7253, 0.2275], ["O", 0.4898, 0.8038, 0.2974], ["Nb", 0.6652, 0.5516, 0.4627], ["O", 0.8518, 0.0869, 0.1936], ["Nb", 0.6671, 0.24, 0.47], ["O", 0.9352, 0.2327, 0.024], ["O", 0.6005, 0.4583, 0.0654], ["O", 0.7487, 0.143, 0.5671], ["O", 0.765, 0.5297, 0.8919], ["O", 0.4222, 0.1959, 0.748], ["Nb", 0.8558, 0.1013, 0.0415], ["Ge", 0.7338, 0.014, 0.6319], ["O", 0.3117, 0.5479, 0.5021], ["O", 0.7305, 0.5868, 0.5987], ["Nb", 0.9164, 0.862, 0.4744], ["Nb", 0.4028, 0.5776, 0.6272], ["O", 0.9729, 0.6593, 0.9738], ["Nb", 0.9736, 0.595, 0.119], ["O", 0.6865, 0.3472, 0.7858], ["O", 0.3894, 0.0346, 0.321], ["Nb", 0.3839, 0.8909, 0.368], ["O", 0.2401, 0.0794, 0.0996], ["O", 0.4069, 0.8754, 0.516], ["Nb", 0.8971, 0.5773, 0.5649], ["O", 0.3586, 0.4506, 0.0729], ["O", 0.3836, 0.954, 0.7398], ["O", 0.4481, 0.7186, 0.6704], ["O", 0.2965, 0.1296, 0.4997], ["O", 0.5331, 0.5885, 0.8806], ["Nb", 0.3726, 0.1849, 0.3899], ["Nb", 0.8234, 0.4359, 0.7844], ["O", 0.5822, 0.2724, 0.6101], ["O", 0.1475, 0.2854, 0.0609], ["Ge", 0.1845, 0.19, 0.1676], ["O", 0.2137, 0.4592, 0.3218], ["Nb", 0.258, 0.5676, 0.0879], ["Ge", 0.4825, 0.3786, 0.0372], ["O", 0.1959, 0.8813, 0.949], ["Ge", 0.3459, 0.465, 0.3902], ["Nb", 0.0605, 0.4333, 0.3728], ["Nb", 0.6432, 0.5915, 0.9727], ["O", 0.9226, 0.4478, 0.0593], ["O", 0.3457, 0.6612, 0.1771], ["O", 0.7059, 0.744, 0.9446], ["O", 0.5248, 0.5933, 0.5133], ["Nb", 0.4946, 0.8698, 0.6726], ["O", 0.8076, 0.8112, 0.3872], ["O", 0.5731, 0.0361, 0.1679], ["Nb", 0.4959, 0.6628, 0.2349], ["O", 0.4539, 0.5211, 0.3063], ["O", 0.9467, 0.7299, 0.5619], ["O", 0.1321, 0.672, 0.1572], ["O", 0.0452, 0.85, 0.3814], ["Ge", 0.9601, 0.6936, 0.8304], ["O", 0.0316, 0.5112, 0.499], ["O", 0.8304, 0.5834, 0.4212], ["O", 0.2769, 0.5659, 0.7243], ["O", 0.2628, 0.6288, 0.9466], ["O", 0.0059, 0.29, 0.3851], ["O", 0.4887, 0.2548, 0.1193], ["O", 0.9299, 0.3556, 0.8533], ["O", 0.7075, 0.1649, 0.0089], ["O", 0.7727, 0.9616, 0.9872], ["O", 0.1153, 0.4924, 0.0866], ["O", 0.9332, 0.034, 0.4164], ["O", 0.4741, 0.4533, 0.6902], ["O", 0.9855, 0.0269, 0.9779]]}, "run_times": ["r²SCAN and HSE06 on the channel's crystal in our DFT code (8 atoms): 8 s on 16 vCPUs (Intel Xeon).", "melt and quench of the insulator on the channel with PET-MAD, 10 runs (282 atoms): 559 to 1,626 s each on 16 vCPUs (AMD EPYC, Intel Xeon).", "r²SCAN relaxation of the stack in our DFT code, 10 runs (378 atoms): 325 to 1,506 s each on 16 vCPUs (Intel Xeon).", "melt, quench and vibrations of the glass with PET-MAD, on its energy's gradient, 6 runs (102 atoms): 2,762 to 3,684 s each on 4 vCPUs (AMD EPYC).", "r²SCAN relaxation of the glass in our DFT code, 6 runs (102 atoms): 316 to 903 s each on 16 vCPUs (AMD EPYC, Intel Xeon).", "levels of the glass in our DFT code, once with HSE06 and twice with dielectric-dependent PBE0, 6 runs (102 atoms): 249 to 845 s each on 16 vCPUs (AMD EPYC, Intel Xeon)."]}